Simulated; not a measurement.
{"formula": "Zn2P2S6", "space_group": "R-3", "property": "band gap under pressure", "method": {"name": "r²SCAN+rVV10, from cells of slightly less and more volume with the shape and atoms relaxed, at 0 K", "program": "our DFT code", "known_error": "In our tests of r²SCAN on nine mostly stiff crystals without moments, the gap's dE/d ln V was on average 1.0 eV from the measured one and its dE/dP 7 meV per GPa, though a soft crystal's error per GPa can be many times that."}, "notes": ["Its molecules, chains or layers are only weakly bound to one another, so the modulus, and any slope per GPa, is rough.", "The remaining notes are on the crystal's structure and ground state.", "The gap in r²SCAN+rVV10 is typically 20 to 30% too narrow, by our tests."], "caution": "Some of these results are doubtful; see the notes after them.", "structure": {"cell": {"a": 5.946, "c": 19.301}, "sites": [["Zn", "6c", 0, 0, 0.167], ["P", "6c", 0, 0, 0.4431], ["S", "18f", 0.0009, 0.3315, 0.5827]], "relaxed_in": "r²SCAN+rVV10", "starting_structure": "a calculated one from the Open Quantum Materials Database"}, "values": {"gap_slope_with_pressure_meV_per_GPa": 56.5, "gap_slope_with_log_volume_eV": -1.54, "least_direct_gap_slope_with_log_volume_eV": 0.37, "hydrostatic_bulk_modulus_GPa": 27.4}, "ground_state": {"method": "r²SCAN+rVV10", "program": "our DFT code", "energy_above_hull_meV_per_atom": 0, "band_gap_eV": 2.54, "magnetic_order": "none"}, "repeats": [{"of": "a calculation under pressure", "report": ["This is VASP's calculation of the response to pressure, in r²SCAN+rVV10, after the crystal was relaxed again.", "Under pressure: with 2% less and more volume (steps of 0.02 in ln V), and the shape and atoms relaxed, the pressure changes by +0.47 and −0.66 GPa, which is a bulk modulus of 28.1 GPa.", "The r²SCAN+rVV10 gap changes by +35 meV when squeezed and by −32 meV when stretched, so dE/d ln V is −1.68 eV and dE/dP is 59.8 meV per GPa.", "The least direct gap changes by −7 meV when squeezed and by +7 meV when stretched, so its dE/d ln V is 0.34 eV and its dE/dP is −12.2 meV per GPa.", "To allow for noise, this repeat takes a kink 1.5 times as large as a first run would. It may leave a strained cell's shape less fully relaxed, and doesn't refine its search for the band edges."], "run_times": {"this_calculation": ["The learned potential PET-OMat, finite-difference Hessian to precondition DFT's relaxation, 6 runs (10 atoms): 9 to 15 s each on 4 vCPUs (AMD EPYC), summing to 70 s."]}}], "notes_on_the_results": {"notes": ["With 2% less and more volume (steps of 0.02 in ln V), and the shape and atoms relaxed, the pressure changes by +0.60 and −0.49 GPa, which is a bulk modulus of 27.4 GPa. Each 1% of volume changes a by 0.12% and c by 0.76%.", "The r²SCAN+rVV10 gap changes by +31 meV when squeezed and by −30 meV when stretched, so dE/d ln V is −1.54 eV and dE/dP is 56.5 meV per GPa.", "The least direct gap changes by −9 meV when squeezed and by +6 meV when stretched, so its dE/d ln V is 0.37 eV and its dE/dP is −13.7 meV per GPa.", "A slope of under 1 eV in the volume is within the method's error, so even its sign is unsure."]}, "run_times": {"this_property": ["Our DFT code, r²SCAN+rVV10 relaxation in a fixed cell, 5 runs (10 atoms, 200 k-points): from 5 s (1 step) to 43 s (5 steps) on 16 vCPUs (Intel Xeon), summing to 79 s.", "Our DFT code, r²SCAN+rVV10 single point with band energies, 3 runs (10 atoms, 4×4×4 k-mesh, bands at 37 k-points): 16 s each on 4 vCPUs (Intel Xeon), summing to 48 s.", "Together these used 24 vCPU-minutes."]}}